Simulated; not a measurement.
{"formula": "Ho(SO4)F", "space_group": "Pnma", "property": "band gap", "method": {"name": "HSE06, without phonons or spin–orbit coupling", "program": "our DFT code"}, "notes": ["HSE06's band edges were sought on its k-mesh, at points where the ground state's bands lie at or near their edges, and where its own levels pointed to a narrower gap. So a place that symmetry doesn't fix is usually taken from those bands, and is only rough.", "Real 4f levels can lie within the gap, and absorb light below it.", "Coordinates of k are in the reciprocal axes of the conventional cell.", "The remaining notes are on the crystal's structure and ground state.", "Ho is calculated as trivalent, with its 4f electrons held in the core, so their moment and levels are left out. Its PAW file is pslibrary's, regenerated with an added f projector that was set by agreement with VASP."], "values": {"band_gap_eV": 8.24, "gap_type": "indirect", "valence_top_at": "Γ", "conduction_bottom_at": "near k = (0, 0.33, 0)", "least_direct_gap_eV": 8.29, "least_direct_gap_at": "near k = (0, 0.2, 0)"}, "structure": {"cell": {"a": 8.266, "b": 6.894, "c": 6.345}, "sites": [["Ho", "4c", 0.0512, 0.25, 0.1503], ["S", "4c", 0.4056, 0.25, 0.8136], ["O", "4c", 0.0189, 0.25, 0.5108], ["O", "4c", 0.2379, 0.25, 0.8817], ["O", "8d", 0.0628, 0.5806, 0.1719], ["F", "4c", 0.2918, 0.25, 0.2972]], "relaxed_in": "r²SCAN", "starting_structure": "a guess, made by putting other elements into another crystal's structure, and relaxing or resizing it with learned potentials"}, "ground_state": {"method": "r²SCAN", "program": "our DFT code", "energy_above_hull_meV_per_atom": 0, "band_gap_eV": 7.0, "magnetic_order_without_4f_moments": "none"}, "notes_on_the_results": {"on_the_method": {"known_error": "In our tests on 19 crystals other than halides to which it gave over 6 eV, HSE06 missed the measured gap, mostly an edge of absorption, by 0.65 eV on average, and was usually too narrow."}}, "run_times": {"this_property": ["Our DFT code, HSE06 single point with band energies (28 atoms, 3×3×3 k-mesh, bands at 8 k-points): 4.7 min on 16 vCPUs (Intel Xeon)."]}}